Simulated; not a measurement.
{"formula": "CmTeF", "space_group": "P4/nmm", "property": "refractive index and optical absorption", "method": {"name": "r²SCAN by independent particles, moved to HSE06's gap, without excitons, local fields, phonons or spin–orbit coupling", "program": "dft", "known_error": "We have no test on magnets, and in our tests on 54 other crystals with direct gaps over 1.2 eV, it missed the refractive index measured below the gap by 3% on average."}, "notes": ["In a magnet one shift for all transitions is crude, and those within an ion's own shell, which colour many such crystals, are missing. If p, d or f levels of Cm and Te form a band edge, spin–orbit coupling mixes them, which can brighten a weak or forbidden transition, though not one that parity forbids, and can shrink the spread between polarisations. r²SCAN misplaces the f levels of Cm, so the transitions from or to them are unreliable.", "The onsets share the error of HSE06's gap. We have no test on such magnets, and in our tests on four magnetic dioxides of actinides HSE06 missed the measured gap by 0.3 eV on average.", "The remaining notes are on the crystal's structure and ground state.", "Nearly all the compounds of Cm from which the hull is built are copies of like elements' compounds, so a missing competing phase is likelier than usual.", "With spin–orbit coupling a gap in r²SCAN is usually too narrow, so it needn't be nearer the real one than the gap without.", "r²SCAN can choose the wrong magnetic order, or give one to a crystal that really has none."], "caution": "Some of these results are doubtful; see the notes after them.", "structure": {"origin_choice": 2, "cell": {"a": 4.175, "c": 7.591}, "sites": [["Cm", "2c", 0.25, 0.25, 0.1989], ["Te", "2c", 0.25, 0.25, 0.6461], ["F", "2a", 0.75, 0.25, 0]], "relaxed_in": "r²SCAN", "starting_structure": "a guess, made by putting other elements into another crystal's structure, with its cell estimated from like compounds, by learned potentials and a fit to DFT's volumes"}, "values": {"refractive_index_at_long_wavelengths": 2.89, "electronic_permittivity": 8.35, "refractive_index_at_589_nm": 3.41, "refractive_index_at_589_nm_by_polarisation": {"across c": 3.52, "along c": 3.21}, "birefringence_at_long_wavelengths": 0.27, "birefringence_at_589_nm": 0.335, "abbe_number": null, "onset_of_direct_absorption_at_1_per_μm_eV": 1.71, "onset_above_band_gap_eV": 0.4, "onset_of_direct_absorption_at_10_per_μm_eV": 2.23, "direct_absorption_at_589_nm_per_μm": 8.2, "efficiency_of_an_ideal_solar_cell_0.5_μm_thick_by_direct_absorption_percent": 23.4}, "ground_state": {"method": "r²SCAN", "program": "dft", "energy_above_hull_meV_per_atom": 48, "magnetic_order": "antiferromagnetic"}, "notes_on_the_results": {"notes": ["Every transition is moved up by 0.27 eV, which makes the least direct gap 1.31 eV, as in HSE06. That is also its band gap.", "The transition across r²SCAN's least direct gap is forbidden or nearly so: its Kane energy 2|p|²/m is under 0.01 eV. The first transition at that point whose mean Kane energy is 1 eV or more lies 1.70 eV higher.", "Direct absorption that is under 1 per μm, but can still matter in a thick piece, begins at the least direct gap of 1.31 eV.", "Some polarisation reaches 1 per μm at 1.61 eV, and at 2.05 eV all of them do, a spread of 0.44 eV. By axis, it is first reached at 1.63 eV across c and 2.04 eV along c.", "Up to 8 eV, the mean ε₂, smoothed by 0.1 eV, has peaks of 5.2 at 2.4 eV and 13 at 5.6 eV.", "Light of 589 nm lies above the direct gap, so the index there is the real part of a complex one, which we haven't tested and which can change fast with the wavelength. The mean index doesn't rise from 656 nm to 486, where it is 3.40 and 3.01, so it has no Abbe number.", "Sunlight (AM1.5G) offers 35.7 mA/cm² above the band gap of 1.31 eV, of which a film 500 nm thick on a mirror, with no reflection at its front, absorbs 25.4. With only the radiative loss of a perfect absorber with that gap, a film's efficiency would be 23.4%.", "The order of its spins splits polarisations that the given structure makes alike, so the spread of the onsets is unsure, and the birefringence may owe something to that order.", "Spin–orbit coupling, which is left out, narrows the band gap by an estimated 0.27 eV, and may move the onsets by as much. The absorption at 589 nm could then be much stronger.", "The remaining notes are on the crystal's structure and ground state.", "At its size, the gap in r²SCAN is typically 20 to 40% too narrow, by our tests, and can be under half the real one."]}, "run_times": {"this_property": ["HSE06 single point with band energies (12 atoms, 45 k-points, bands at 5 k-points, spin-polarised): 8.3 min on 16 vCPUs (Intel Xeon).", "PBEsol+U single point (12 atoms, 8 k-points, spin-polarised): 10 s on 4 vCPUs (Intel Xeon).", "HSE06 single point (12 atoms, 45 k-points, spin-polarised): 3.1 min on 16 vCPUs (Intel Xeon).", "r²SCAN single point with independent-particle optics, 2 runs (12 atoms, 192 k-points, spin-polarised): 37 s (1 k-point for the optics, 66 empty bands) and 14 min (98 empty bands, k·p interpolation between the k-points) on 16 vCPUs (Intel Xeon).", "Together these used 7.0 vCPU-hours."]}}